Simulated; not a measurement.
{"formula": "LaSc5In4", "space_group": "P4/mmm", "property": "electric field gradients and quadrupole couplings", "method": {"name": "r²SCAN", "program": "dft", "known_error": "In our tests on 74 crystals, none a known magnet or with a U, 83 quadrupole couplings lay typically 10% from the measured ones, but small ones can be far off, and in four salts with nearly degenerate d orbitals Fe's Mössbauer splittings were mostly 1.6 to 3 times too large."}, "notes": ["The gradients are for atoms at rest. Vzz is the tensor's principal value of largest size. A coupling is the size of eQVzz/h, for the isotope's tabulated quadrupole moment Q (Stone, IAEA, INDC(NDS)-0833, 2021). A site's number counts its element's sites in the structure's order.", "Spin–orbit coupling is left out, which can move the gradients at and beside In. In our tests it moved some heavy elements' by next to nothing, and Bi's in Bi₂Se₃ by over half.", "The remaining notes are on the crystal's structure and ground state.", "r²SCAN can give a metal moments that are too large, or that the real one lacks, and can choose the wrong order."], "caution": "Some of these results are doubtful; see the notes after them.", "structure": {"cell": {"a": 3.356, "c": 21.193}, "sites": [["La", "1a", 0, 0, 0], ["Sc", "1d", 0.5, 0.5, 0.5], ["Sc", "2h", 0.5, 0.5, 0.121], ["Sc", "2h", 0.5, 0.5, 0.3088], ["In", "2g", 0, 0, 0.2132], ["In", "2g", 0, 0, 0.4041]], "relaxed_in": "r²SCAN", "starting_structure": "a calculated one from the Alexandria database"}, "values": {"sites": {"La": {"Vzz_1e21_V_per_m2": -10.2, "asymmetry": 0.0, "isotope": "139La", "quadrupole_coupling_size_MHz": 51.0, "highest_NQR_line_MHz": 10.9}, "Sc1": {"Vzz_1e21_V_per_m2": 1.03, "asymmetry": 0.0, "isotope": "45Sc", "quadrupole_coupling_size_MHz": 5.46, "highest_NQR_line_MHz": 1.17}, "Sc2": {"Vzz_1e21_V_per_m2": 1.25, "asymmetry": 0.0, "isotope": "45Sc", "quadrupole_coupling_size_MHz": 6.67, "highest_NQR_line_MHz": 1.43}, "Sc3": {"Vzz_1e21_V_per_m2": 1.07, "asymmetry": 0.0, "isotope": "45Sc", "quadrupole_coupling_size_MHz": 5.7, "highest_NQR_line_MHz": 1.22}, "In1": {"Vzz_1e21_V_per_m2": -8.81, "asymmetry": 0.0, "Vzz_axis": "along c", "isotope": "115In", "quadrupole_coupling_size_MHz": 164, "highest_NQR_line_MHz": 27.4}, "In2": {"Vzz_1e21_V_per_m2": -9.11, "asymmetry": 0.0, "Vzz_axis": "along c", "isotope": "115In", "quadrupole_coupling_size_MHz": 170, "highest_NQR_line_MHz": 28.3}}}, "ground_state": {"method": "r²SCAN", "program": "dft", "energy_above_hull_meV_per_atom": 111, "magnetic_order": "ferrimagnetic", "kind_of_order_is_decided_in_this_method": false}, "notes_on_the_results": {"notes": ["By Löwdin's projections, In1's p orbital along the axis of Vzz holds 1.00 electrons, and the two across it 0.79 each on average; In2's p orbital along the axis of Vzz holds 0.96 electrons, and the two across it 0.79 each on average. These counts move charge from anions to cations, so they compare only between sites with like neighbours, and to about 0.03 electron. In our tests such counts followed large changes of a gradient, but not always those of about 10%.", "At La, Sc1, Sc2 and Sc3, a coarser mesh of k-points may change the gradient by up to a quarter, or by 0.04 × 10²¹ V/m² where it is small.", "The gradients are those of the magnetic state, whose order, uneven filling of the orbitals or slight distortion can give a site a gradient or an asymmetry that the structure's symmetry forbids. Where it makes a site's atoms differ, the largest is given. Vzz runs from −8.81 to −8.15 at In1, from −9.11 to −8.83 at In2, from +1.14 to +1.25 at Sc2 and from +1.03 to +1.07 at Sc3. An NQR line leaves out the hyperfine field of that order, which would split it.", "The remaining notes are on the crystal's structure and ground state.", "In its magnetic order, a distortion shifts atoms by up to 0.03 Å, which is averaged out in the structure that is given."]}, "run_times": {"this_property": ["r²SCAN single point with electric field gradients, 2 runs (10 atoms, spin-polarised): 87 s (784 k-points) and 94 s (1,734 k-points) on 16 vCPUs (AMD EPYC).", "r²SCAN single point (10 atoms, 484 k-points, spin-polarised): 48 s on 16 vCPUs (AMD EPYC).", "Together these used 61 vCPU-minutes."]}}